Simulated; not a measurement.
{"formula": "Ti3Nb2Rh", "space_group": "Cmmm", "property": "magnetic ground state among collinear orders", "method": {"name": "r²SCAN", "program": "dft", "known_error": "On metals with no moment on V to Ni or in an f shell in our tests, it told rightly whether a magnet has a net moment or is an antiferromagnet in 4 of 7, gave moments to 7 of 18 that have no magnetic order, and made weak magnets' moments several times too large. Its competing phases and elements may have used any of our builds. Put on one zero, their energies agreed within 0.13 meV per atom in nine of ten, but about one magnetic run in fifty ended in another state."}, "structure": {"cell": {"a": 4.422, "b": 13.387, "c": 6.625}, "sites": [["Ti", "4k", 0, 0, 0.268], ["Ti", "8n", 0, 0.33, 0.2663], ["Nb", "2b", 0.5, 0, 0], ["Nb", "2c", 0.5, 0, 0.5], ["Nb", "4i", 0, 0.1663, 0], ["Rh", "4j", 0, 0.1688, 0.5]], "relaxed_in": "r²SCAN", "starting_structure": "a calculated one from the Alexandria database"}, "values": {"magnetic_order": "none", "kind_of_order_is_decided_in_this_method": true, "net_moment_μB_per_formula_unit": 0.0}, "ground_state": {"method": "r²SCAN", "program": "dft", "energy_above_hull_meV_per_atom": 57}, "notes_on_the_results": {"notes": ["No lower state came from starting with parallel or opposed spins."]}}